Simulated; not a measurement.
{"formula": "Sr2PbS3", "space_group": "Immm", "property": "refractive index and optical absorption", "method": {"name": "r²SCAN+rVV10 by independent particles, moved to HSE06's gap, without excitons, local fields, phonons or spin–orbit coupling", "program": "dft", "known_error": "In our tests on 54 crystals with direct gaps over 1.2 eV, it missed the refractive index measured below the gap by 3% on average, while Abbe numbers were about a quarter too high, and absorption near the edge was often only half the measured."}, "notes": ["If p, d or f levels of Pb form a band edge, spin–orbit coupling mixes them, which can shrink the spread between polarisations.", "The onsets share the error of HSE06's gap. In our tests on 56 compounds of Tl, Pb or Bi, HSE06 without spin–orbit coupling missed the measured gap by 0.5 eV on average, and was usually too wide.", "Coordinates of k are in the reciprocal axes of the conventional cell.", "The remaining notes are on the crystal's structure and ground state.", "The gap in r²SCAN+rVV10 is typically 20 to 30% too narrow, by our tests.", "With spin–orbit coupling a gap in r²SCAN+rVV10 is usually too narrow, so it needn't be nearer the real one than the gap without."], "caution": "Some of these results are doubtful; see the notes after them.", "values": {"refractive_index_at_long_wavelengths": 2.49, "electronic_permittivity": 6.21, "refractive_index_at_589_nm": 2.72, "refractive_index_at_589_nm_by_polarisation": {"along a": 2.58, "along b": 2.99, "along c": 2.57}, "birefringence_at_long_wavelengths": 0.209, "birefringence_at_589_nm": 0.42, "abbe_number": 6.9, "onset_of_direct_absorption_at_1_per_μm_eV": 2.94, "onset_above_band_gap_eV": 0.08, "onset_of_direct_absorption_at_10_per_μm_eV": 3.0, "direct_absorption_at_589_nm_per_μm": 0, "efficiency_of_an_ideal_solar_cell_0.5_μm_thick_by_direct_absorption_percent": 5.1}, "structure": {"cell": {"a": 4.239, "b": 5.985, "c": 12.743}, "sites": [["Sr", "4i", 0, 0, 0.3345], ["Pb", "2a", 0, 0, 0], ["S", "2d", 0.5, 0, 0.5], ["S", "4j", 0.5, 0, 0.168]], "relaxed_in": "r²SCAN+rVV10", "starting_structure": "a calculated one from the Open Quantum Materials Database"}, "ground_state": {"method": "r²SCAN+rVV10", "program": "dft", "energy_above_hull_meV_per_atom": 9, "magnetic_order": "none"}, "notes_on_the_results": {"notes": ["Every transition is moved up by 0.33 eV, which makes the least direct gap 2.94 eV, as in HSE06. The band gap in HSE06 is 2.87 eV, and without phonons nothing is absorbed between the two.", "The transition across r²SCAN+rVV10's least direct gap, at the zone-boundary point k = (0, 0.5, 0.5), is allowed: its Kane energy 2|p|²/m is 3.78 eV, as a mean over polarisations (0.00 along a, 11 along b and 0.64 along c).", "Some polarisation reaches 1 per μm at 2.94 eV, and at 3.83 eV all of them do, a spread of 0.88 eV. By axis, it is first reached at 3.83 eV along a, 2.94 eV along b and 3.09 eV along c.", "Up to 10 eV, the mean ε₂, smoothed by 0.1 eV, has peaks of 7.2 at 3.1 eV and 14 at 5.1 eV.", "Sunlight (AM1.5G) offers 2.6 mA/cm² above the band gap of 2.87 eV, of which a film 500 nm thick on a mirror, with no reflection at its front, absorbs 2.2 by direct transitions. With only the radiative loss of a perfect absorber with that gap, a film's efficiency would be 5.1%.", "Spin–orbit coupling, which is left out, narrows the least direct gap by 0.61 eV, and may move the onsets by as much. The Abbe number would be lower, with the edge so near to blue light. A solar cell's efficiency could be far from this one."]}, "run_times": {"this_property": ["HSE06 single point with band energies (6 atoms, 72 k-points, bands at 4 k-points): 13 s on 16 vCPUs (Intel Xeon).", "r²SCAN+rVV10 single point with independent-particle optics (6 atoms, 120 k-points, 60-point k-mesh for the optics, 66 bands, k·p interpolation between the k-points): 28 s on 4 vCPUs (Intel Xeon).", "r²SCAN+rVV10 single point with independent-particle optics (6 atoms, 120 k-points, 1 k-point for the optics, 24 empty bands): 15 s on 4 vCPUs (Intel Xeon).", "Together these used 6.3 vCPU-minutes."]}}